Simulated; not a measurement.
{"formula": "NH4Al(BH4)4", "space_group": "Fddd", "property": "dielectric response", "method": {"name": "r²SCAN perturbation theory for the field, and r²SCAN+rVV10 finite displacements for the vibrations, at 0 K", "program": "dft", "known_error": "In our tests against measurements, in r²SCAN, electronic permittivities of main-group and closed-shell compounds were typically 4% too high (65 crystals), but no tested crystal was molecular or hydrogen-bonded."}, "notes": ["Harmonic stretches of bonds to H lie several per cent above the real ones.", "The indices and the reflectance, at normal incidence, hold well below the gap and above the vibrations, and the polarisability is by Clausius and Mossotti's relation. A single permittivity is a mean over directions, and the single index and the reflectance follow from the mean electronic permittivity. The principal indices are listed lowest first, and the birefringence is their spread.", "Tensors have x along a and y in the plane of a and b, and a Born tensor is that of the atom at its site's listed position, with a row for each direction of the field. An element's sites are numbered in the structure's order.", "The listed frequencies are harmonic, at Γ and transverse, with each degenerate set given once. Stability away from Γ wasn't calculated.", "The remaining notes are on the crystal's structure and ground state.", "In a crystal of molecules, the gap in r²SCAN+rVV10 was typically 35 to 45% narrower than by G₀W₀ in our tests."], "caution": "Some of these results are doubtful; see the notes after them.", "values": {"static_permittivity": null, "electronic_permittivity": 2.42, "ionic_permittivity": null, "refractive_index": 1.55, "principal_refractive_indices": [1.514, 1.567, 1.582], "birefringence": 0.068, "reflectance_below_the_gap": 0.047, "electronic_polarisability_Å3_per_formula_unit": 16.6, "static_permittivity_tensor": null, "electronic_permittivity_tensor": [[2.46, 0, 0], [0, 2.29, 0], [0, 0, 2.5]], "born_charges_e": [{"site": "N", "mean": -0.73, "tensor": [[-0.56, 0, 0], [0, -0.83, 0], [0, 0, -0.81]]}, {"site": "H1", "mean": -0.28, "tensor": [[-0.18, -0.04, 0.03], [-0.02, -0.17, 0.17], [-0.02, 0.11, -0.51]]}, {"site": "H2", "mean": -0.25, "tensor": [[-0.17, -0.15, 0.15], [-0.09, -0.33, 0.17], [0.12, 0.19, -0.26]]}, {"site": "H3", "mean": -0.28, "tensor": [[-0.33, 0.09, 0.27], [-0.02, -0.15, 0.04], [0.27, -0.07, -0.35]]}, {"site": "H4", "mean": 0.51, "tensor": [[0.43, 0.18, -0.16], [0.21, 0.56, -0.29], [-0.24, -0.37, 0.54]]}, {"site": "H5", "mean": -0.24, "tensor": [[-0.43, 0.1, 0.02], [0.11, -0.13, 0.02], [0.02, 0.01, -0.16]]}, {"site": "Al", "mean": 2.24, "tensor": [[2.52, 0, 0], [0, 1.44, 0], [0, 0, 2.75]]}, {"site": "B", "mean": 0.17, "tensor": [[0.19, 0.02, 0.09], [0, 0.05, -0.08], [0.01, 0.07, 0.25]]}], "infrared_active_frequencies_cm-1": [50, 94, 123, 143, 168, 190, 222, 226, 235, 258, 260, 315, 321, 357, 368, 404, 441, 471, 485, 510, 518, 638, 666, 705, 992, 998, 1004, 1154, 1158, 1160, 1186, 1189, 1193, 1262, 1268, 1298, 1419, 1433, 1444, 1447, 1457, 1467, 2228, 2229, 2275, 2325, 2329, 2371, 2479, 2483, 2485, 2554, 2558, 2558, 3318, 3321, 3323], "permittivity_that_each_adds": null, "other_optical_frequencies_cm-1": [59, 71, 76, 87, 115, 118, 147, 158, 166, 180, 196, 233, 234, 243, 248, 251, 253, 268, 273, 277, 320, 326, 356, 365, 412, 438, 477, 480, 483, 491, 510, 526, 531, 534, 644, 651, 662, 665, 700, 994, 1002, 1005, 1006, 1010, 1158, 1158, 1159, 1160, 1163, 1179, 1187, 1188, 1190, 1191, 1261, 1265, 1266, 1271, 1298, 1420, 1435, 1444, 1460, 1464, 1465, 1467, 1477, 1688, 1697, 1724, 1725, 2229, 2231, 2276, 2301, 2306, 2323, 2323, 2325, 2332, 2375, 2484, 2484, 2485, 2498, 2502, 2562, 2565, 2567, 2570, 2571, 3259, 3259, 3314, 3321, 3324], "highest_polar_longitudinal_frequency_cm-1": 3344}, "structure": {"origin_choice": 2, "cell": {"a": 9.834, "b": 11.232, "c": 15.732}, "sites": [["N", "8a", 0.125, 0.125, 0.125], ["H", "32h", 0.0207, 0.0464, 0.7927], ["H", "32h", 0.0132, 0.3405, 0.7987], ["H", "32h", 0.0549, -0.0095, 0.676], ["H", "32h", 0.0655, 0.0716, 0.1628], ["H", "32h", 0.1352, 0.2708, 0.9561], ["Al", "8b", 0.125, 0.125, 0.625], ["B", "32h", 0.0211, 0.3031, 0.9708]], "relaxed_in": "r²SCAN+rVV10", "starting_structure": "a measured one from the Crystallography Open Database"}, "ground_state": {"method": "r²SCAN+rVV10", "program": "dft", "energy_above_hull_meV_per_atom": 6, "magnetic_order": "none"}, "notes_on_the_results": {"notes": ["The static permittivity is too unsure to count as a result. A polar vibration, at 50 cm⁻¹, is too near zero to tell whether the crystal would distort, since for such a vibration a real frequency under 60 cm⁻¹ can't be told from an imaginary one. As calculated, the static permittivity would be 5.25 along a, 3.75 along b and 4.61 along c, with a mean of 4.54. The polar vibrations' mean frequency, weighted by what each adds and taken over inverse squares, is only roughly 94 cm⁻¹.", "The lowest optical vibration's kinetic energy is 57% B, 31% H and 12% N, and the highest one's 91% H.", "The structure's symmetry forbids piezoelectricity.", "The remaining notes are on the crystal's structure and ground state.", "Its volume ends 7% smaller and its cell's b ends 11% shorter than in the measured structure from which it began. The calculation leaves out thermal and zero-point expansion."]}, "run_times": {"this_property": ["r²SCAN+rVV10 finite-difference Γ-point phonons with their ground state (52 atoms, 3×3×3 k-mesh): 3.5 min on 16 vCPUs (Intel Xeon).", "r²SCAN DFPT permittivity and Born charges with their ground state (52 atoms, 3×3×3 k-mesh, further k-points of its own for the field's response): 6 s on 16 vCPUs (AMD EPYC).", "Together these used 58 vCPU-minutes."]}}